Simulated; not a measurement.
{"material": "amorphous Sb₄₆Te₅₄", "nominal_atomic_percent": {"Sb": 46.0, "Te": 54.0}, "how_its_cells_were_made": "A learned potential (a NEP) cooled 6 melts of about 100 atoms (starting temperature 1200 K) at 0.7 to 6.3 K/ps, under 0.3 GPa, and another, PET-MAD, annealed them. VASP, in r²SCAN+rVV10 without spin, then relaxed each glass's atoms and volume at 0 K. The melts were cooled under a load, which was chosen to bring six trial glasses near their measured densities. So fast a quench leaves more disorder than a real glass has, and the composition may really crystallise or unmix.", "cell": "Number 2 of 6. One cell's values scatter about the glass's.", "atoms_in_the_cell": {"Sb": 46, "Te": 54}, "structure": {"method": "A learned potential's quench, last relaxed in r²SCAN+rVV10 by our DFT code.", "cubic_cell_side_angstrom": 15.192, "positions_angstrom": {"Sb": [[6.08, 4.51, 3.38], [2.38, 9.56, 8.32], [13.26, 3.37, 13.71], [12.67, 10.07, 14.45], [2.72, 9.51, 13.34], [9.63, 9.42, 11.53], [1.38, 6.81, 0.02], [9.91, 4.3, 5.43], [13.58, 2.3, 3.25], [2.51, 14.92, 10.16], [4.05, 6.53, 11.89], [12.38, 3.53, 9.24], [6.69, 11.39, 3.55], [14.35, 1.54, 8.56], [1.36, 5.23, 4.8], [13.11, 6.21, 3.73], [13.59, 10.73, 4.92], [4.15, 1.38, 13.73], [14.05, 9.41, 10.26], [13.07, 14.06, 0.43], [10.23, 8.42, 5.96], [8.87, 0.85, 9.79], [7.98, 5.52, 10.64], [5.48, 13.46, 0.08], [1.97, 9.4, 3.81], [15.02, 0.16, 4.63], [14.64, 12.91, 7.93], [9.37, 12.19, 0.1], [0.54, 1.81, 1.32], [8.13, 13.53, 11.0], [12.15, 6.5, 12.74], [4.2, 2.36, 7.46], [5.17, 9.26, 15.02], [1.62, 11.47, 0.03], [7.54, 1.64, 0.89], [5.04, 1.1, 9.99], [10.43, 1.84, 0.25], [3.87, 12.48, 6.52], [2.5, 4.33, 8.75], [11.11, 1.93, 11.28], [3.72, 3.73, 1.94], [6.72, 0.58, 6.36], [4.11, 11.4, 11.63], [9.31, 6.85, 2.05], [10.68, 14.69, 7.93], [7.34, 10.76, 7.5]], "Te": [[1.17, 11.81, 5.26], [10.6, 14.61, 13.88], [10.91, 4.44, 2.61], [4.21, 0.79, 1.3], [11.61, 11.33, 12.08], [8.18, 6.84, 4.7], [3.07, 13.95, 13.42], [7.98, 13.83, 1.9], [9.67, 4.12, 12.47], [1.11, 11.43, 10.11], [7.02, 4.54, 0.67], [14.88, 1.1, 13.84], [5.57, 4.18, 11.24], [2.62, 4.8, 13.65], [11.42, 0.57, 2.6], [14.45, 8.23, 12.99], [6.91, 0.81, 13.37], [3.4, 6.27, 6.47], [12.73, 10.53, 7.63], [8.5, 3.95, 8.29], [10.15, 8.29, 14.14], [14.23, 4.72, 11.41], [11.54, 8.45, 2.97], [1.19, 2.22, 10.6], [0.54, 14.2, 2.13], [12.15, 5.82, 6.38], [11.68, 1.98, 6.69], [5.94, 13.71, 9.0], [4.88, 9.31, 9.7], [2.4, 2.64, 4.23], [5.12, 9.85, 5.48], [7.97, 9.71, 1.61], [9.63, 11.84, 9.28], [8.99, 14.33, 5.67], [6.49, 11.21, 13.37], [15.06, 8.13, 5.3], [14.55, 12.34, 13.62], [0.09, 9.67, 1.63], [0.11, 4.27, 7.24], [6.35, 7.24, 13.33], [7.61, 2.23, 4.09], [0.81, 7.5, 9.48], [3.12, 6.64, 2.36], [14.4, 5.05, 0.69], [8.21, 8.17, 8.08], [4.19, 11.67, 1.94], [5.0, 14.27, 4.65], [1.92, 14.83, 7.37], [12.9, 13.69, 5.48], [11.39, 7.49, 10.18], [9.23, 11.03, 5.32], [5.96, 4.69, 7.13], [13.38, 14.42, 10.07], [11.66, 11.89, 1.73]]}}, "density": {"method": "The volume that VASP's r²SCAN+rVV10 gave after the learned potential's quench.", "known_error": "It was about 4% under the measured density in 32 chalcogenide glasses and films.", "g_per_cm3": 5.92}, "thermal_conductivity": {"method": "Calculated by the harmonic theory of Allen and Feldman, in r²SCAN+rVV10 without spin, by our plane-wave PAW DFT code. That relaxed the cell's atoms again at its volume, to 0.003 eV/Å, and found its force constants by perturbation theory, at 300 eV and Γ. They were interpolated to 4×4×4 wavevectors. The long-ranged forces of the Born charges are left out in this cell, where the filled and empty levels at that k-point, which may be a defect's, lie within 0.5 eV, and the levels there are smeared by 0.05 eV. A mode's diffusivity sums its couplings to the others by the heat flux, and we gave that sum's delta function a Gaussian's standard deviation of 0.27 meV, which is four spacings of the lower half of the modes. The modes have Bose–Einstein statistics, and the structure is frozen at every temperature. Anharmonicity, the long free paths of sound waves, any electrons' heat and a film's interfaces are left out.", "known_error": "It usually reads low, and it failed its check on changes. For about 35 chalcogenide glasses and films at room temperature, it gave a median of about 0.75 of the measured value, and 0.6 to 1.15 for eight in ten. Most bulk selenides read about 0.7, as did Ge₂Sb₂Te₅, the best-measured film, while one laboratory's films and two Te-rich glasses mostly read high. It followed the changes among bulk Ge–Ga–Se glasses, but among like tellurides it did worse than assuming none. Other temperatures are unchecked, and many such glasses soften or crystallise below 600 K.", "cautions": ["Some of these results are doubtful; see the notes after them."], "at_300_k_w_per_m_k": 0.184, "along_x_y_and_z_at_300_k_w_per_m_k": [0.17, 0.214, 0.169], "by_temperature_w_per_m_k": {"100 K": 0.172, "150 K": 0.179, "200 K": 0.182, "250 K": 0.183, "300 K": 0.184, "400 K": 0.185, "500 K": 0.185, "600 K": 0.185}, "notes_on_the_results": {"cautions": ["In this cell, some interpolated modes away from Γ are imaginary, and are left out."]}}, "notes_on_the_results": {"remarks": ["4 of the 6 melts showed Bragg peaks at first, and ended amorphous only when cooled again, faster."]}, "run_times": ["r²SCAN+rVV10 relaxation, perturbation theory and Allen–Feldman sums in our DFT code (100 atoms): 3,225 s on 16 vCPUs (AMD EPYC)."]}